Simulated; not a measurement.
{"formula": "Sr4FeNbO8", "space_group": "Cmmm", "property": "effective masses", "method": {"name": "r²SCAN+U without spin–orbit coupling or phonons, as the bare bands' conductivity masses, averaged over each edge's carriers at 300 K", "program": "The DFT code and BoltzTraP2 26.3.1"}, "notes": ["A carrier's mass is the harmonic mean over directions.", "The distance to the next band is the least at one k-point, among the states within 0.1 eV of the edge.", "The moments are held in their order, which a real crystal may have lost at 300 K. Another order, even of nearly the same energy, can halve or double a heavy mass.", "Values are capped at 50 mₑ. A heavier mass is only rough, and the interpolation's noise can make it far too light.", "These masses can depend strongly on the U, and with the same U two codes differed by a quarter in one of our tests. Real carriers in such a crystal may hop as small polarons, which are left out.", "The remaining notes are on the crystal's structure and ground state.", "In our tests on oxides, the gap in r²SCAN with a U missed measured ones by 0.5 eV on average, and was about as often too wide as too narrow.", "r²SCAN+U can choose the wrong magnetic order, or give one to a crystal that really has none."], "caution": "Some of these results are doubtful; see the notes after them.", "values": {"electron_mass_mₑ": 1.7, "electron_masses_by_direction_mₑ": {"along a": 0.7, "along c": 3.2, "along b": "over 50"}, "electron_density_of_states_mass_mₑ": 3.9, "effective_density_of_conduction_states_at_300_K_per_cm3": 1.9e+20, "distance_to_the_next_conduction_band_of_its_spin_eV": 0.38, "hole_mass_mₑ": 11, "hole_masses_by_direction_mₑ": {"along a": 6.0, "along c": 14, "along b": 22}, "hole_density_of_states_mass_mₑ": 8.9, "effective_density_of_valence_states_at_300_K_per_cm3": 6.7e+20, "distance_to_the_next_valence_band_of_its_spin_eV": 0.48}, "structure": {"cell": {"a": 5.593, "b": 12.662, "c": 5.589}, "sites": [["Sr", "4i", 0, 0.3525, 0], ["Sr", "4j", 0, 0.1448, 0.5], ["Fe", "2a", 0, 0, 0], ["Nb", "2c", 0.5, 0, 0.5], ["O", "4i", 0, 0.1617, 0], ["O", "4j", 0, 0.34, 0.5], ["O", "8o", 0.2521, 0, 0.2535]], "relaxed_in": "r²SCAN+U (U = 2.5 eV on Fe)", "starting_structure": "a guess, made by putting other elements into another crystal's structure, and relaxing or resizing it with learned potentials"}, "ground_state": {"method": "r²SCAN+U", "program": "dft", "energy_above_hull_meV_per_atom": 0, "magnetic_order": "antiferromagnetic"}, "notes_on_the_results": {"notes": ["Electrons: 0.70 mₑ along a, 3.24 along c and 1700 along b, with a harmonic mean of 1.73. Their density-of-states mass, with all bands and valleys, is 3.89 mₑ. At the edge's own wavevector, the next band of its spin lies 0.48 eV higher. Among the states within 0.1 eV of the edge, that vertical distance falls to about 0.38 eV.", "The magnetic cell is twice as large as the crystal's primitive cell. That folds the bands, so the next band can be the same one, brought from another wavevector."], "on_the_method": {"known_error": "We have no test on magnets or on bands as narrow as its holes', whose masses depend strongly on the functional and the U, and whose real carriers often hop as small polarons."}}, "run_times": {"this_property": ["r²SCAN+U single point with band energies, 5 runs (28 atoms, 135 k-points, spin-polarised): from 29 s (bands at 31 k-points) to 2.7 min (bands at 320 k-points) on 16 vCPUs (AMD EPYC), summing to 8.0 min.", "BoltzTraP2, band interpolation and Boltzmann transport (28 atoms, 6 bands, 408 irreducible k-points): 3 s on 4 vCPUs (Intel Xeon).", "Together these used 2.1 vCPU-hours."]}}